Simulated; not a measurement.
{"formula": "K2Tb2US6", "space_group": "C2/m", "property": "band gap", "method": {"name": "HSE06, without phonons or spin–orbit coupling", "program": "our DFT code", "known_error": "We have no test on such magnets, and in our tests on four magnetic dioxides of actinides HSE06 missed the measured gap by 0.3 eV on average."}, "notes": ["Whether the gap is direct is judged in the zone of the magnetic cell, which is twice as large as the crystal's primitive cell and folds its bands.", "Real 4f levels can lie within the gap, and absorb light below it.", "Spin–orbit coupling, which is left out, splits a partly filled f shell, and may change this gap markedly.", "The remaining notes are on the crystal's structure and ground state.", "Tb is calculated as trivalent, with its 4f electrons held in the core, so their moment and levels are left out. Its PAW file is pslibrary's, regenerated with an added f projector that was set by agreement with VASP.", "A partly filled 5f shell has several states in r²SCAN, and a calculation can end in one that is up to 0.1 eV per atom above the lowest, with another gap and another ranking of the magnetic orders.", "The ground state's moments on uranium are the spins alone, without the orbital moments that spin–orbit coupling brings. The real moments on uranium, and their order, may be quite different, or they may vanish.", "r²SCAN puts the filled 5f levels of uranium too high and the empty ones too low, so the real gap may be much wider than r²SCAN's.", "The ground state's values with spin–orbit coupling are our DFT code's without it, plus the changes that VASP finds in r²SCAN, since our DFT code can't add it with our PAW files that hold 4f electrons in the core.", "r²SCAN+rVV10 can choose the wrong magnetic order, or give one to a crystal that really has none."], "caution": "The crystal's structure or ground state is in some doubt; see the notes after the results.", "values": {"band_gap_eV": 2.81, "gap_type": "direct", "least_direct_gap_eV": 2.81, "band_gap_with_spin_orbit_eV": null}, "structure": {"cell": {"a": 6.954, "b": 12.065, "c": 7.727, "beta": 107.68}, "sites": [["K", "4g", 0, 0.1685, 0], ["Tb", "4h", 0, 0.3336, 0.5], ["U", "2c", 0, 0, 0.5], ["S", "4i", 0.2599, 0, 0.301], ["S", "8j", 0.2308, 0.1659, 0.6995]], "relaxed_in": "r²SCAN+rVV10", "starting_structure": "a calculated one from the Alexandria database"}, "ground_state": {"method": "r²SCAN+rVV10", "program": "our DFT code", "energy_above_hull_meV_per_atom": 21, "band_gap_eV": 0.96, "band_gap_with_spin_orbit_eV": 0.91, "magnetic_order_without_4f_moments": "antiferromagnetic"}, "notes_on_the_results": {"notes": ["HSE06 with spin–orbit coupling isn't set up here for magnets. The change that the coupling makes in VASP's r²SCAN would leave a gap of 2.76 eV, but what it does to this partly filled shell there needn't hold in HSE06.", "The remaining notes are on the crystal's structure and ground state.", "In its magnetic order, a distortion strains the crystal by up to 0.3%, which is averaged out in the structure that is given."]}, "run_times": {"this_property": ["Our DFT code, HSE06 single point with band energies, with its SCF unconverged, 2 runs (22 atoms, 18 k-points, bands at 7 k-points, spin-polarised): 1.9 to 2.4 min each on 32 vCPUs.", "Our DFT code, PBEsol+U single point, with its SCF unconverged (22 atoms, 6 k-points, spin-polarised): 1.9 min on 4 vCPUs (Intel Xeon).", "Our DFT code, PBEsol+U single point, 2 runs (22 atoms, 6 k-points, spin-polarised): 23 s to 8.8 min each on 4 vCPUs (Intel Xeon).", "Our DFT code, PBEsol+U search for the lowest filling of the orbitals (22 atoms, 6 k-points, spin-polarised, light settings): 7.4 min on 4 vCPUs (Intel Xeon).", "Our DFT code, HSE06 single point with band energies (22 atoms, 18 k-points, bands at 7 k-points, spin-polarised): 28 min on 32 vCPUs (AMD EPYC).", "Together these used 19 vCPU-hours."]}}